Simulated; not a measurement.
{"formula": "Li2MnHfO4", "space_group": "I-4m2", "property": "relaxed structure and formation energy", "method": {"name": "r²SCAN+U (U = 1.7 eV on Mn)", "program": "dft", "known_error": "On oxides and halides with a U in our tests, it missed measured formation enthalpies by 0.03 eV per atom and volumes by 1% on average. Its competing phases and elements may have used any of our builds. Put on one zero, their energies agreed within 0.13 meV per atom in nine of ten, but about one magnetic run in fifty ended in another state."}, "notes": ["A learned potential took the relaxation's first steps, and DFT finished it. No distortion of lower symmetry was looked for, except any that an order of spins or orbitals brings, so the crystal may be unstable against one.", "The values with spin–orbit coupling rest on a further run, with no atom moved and the spins started along c. All the others leave it out.", "The hull is built from a list of measured and predicted phases of these elements, in the same method. Most of those were relaxed by a learned potential and then loosely by DFT, which in a few left the potential's cell as it was.", "The energies of the metals with a U, and of O₂, F₂ and Cl₂, each have a shift that is fitted to measured formation enthalpies.", "A label such as Li1 counts that element's sites, in the structure's order.", "The formation energy is relative to bcc Li, Mn's fitted energy, hcp Hf and O₂'s fitted energy.", "Our list of phases has no other structure of this formula, so none was compared.", "Its gap is called direct or indirect in the zone of the magnetic cell, which is twice as large as the crystal's primitive cell and folds its bands.", "In our tests on oxides of divalent Mn or Ni, the gap in r²SCAN with a U was mostly too narrow, by up to 1.8 eV.", "r²SCAN+U can choose the wrong magnetic order, or give one to a crystal that really has none."], "structure": {"cell": {"a": 4.204, "c": 9.423}, "sites": [["Li", "2a", 0, 0, 0], ["Li", "2c", 0, 0.5, 0.25], ["Mn", "2b", 0, 0, 0.5], ["Hf", "2d", 0, 0.5, 0.75], ["O", "4e", 0, 0, 0.2522], ["O", "4f", 0, 0.5, 0.5307]], "relaxed_in": "r²SCAN+U (U = 1.7 eV on Mn)", "before_relaxation": {"source": "a calculated one from the Alexandria database", "space_group": "I-4m2", "cell": {"a": 4.227, "c": 9.701}, "sites": [["Li", "2a", 0, 0, 0], ["Li", "2c", 0, 0.5, 0.25], ["Mn", "2b", 0, 0, 0.5], ["Hf", "2d", 0, 0.5, 0.75], ["O", "4e", 0, 0, 0.2541], ["O", "4f", 0, 0.5, 0.5362]]}}, "values": {"formation_energy_eV_per_atom": -2.782, "energy_above_hull_meV_per_atom": 21, "band_gap_eV": 2.46, "gap_is_direct": true, "least_direct_gap_eV": 2.46, "density_g_per_cm3": 6.21, "volume_Å3_per_atom": 10.41, "magnetic_order": "antiferromagnetic", "kind_of_order_is_decided_in_this_method": true, "net_moment_μB_per_formula_unit": 0.0, "formation_energy_with_spin_orbit_eV_per_atom": -2.78, "band_gap_with_spin_orbit_eV": 2.45, "dimensions_of_bonding": 3, "is_polar": false, "nearest_neighbours_Å": {"Hf–O": 2.07, "Li–O": 2.1, "Mn–O": 2.12}, "neighbours": {"Li1": "6 O (4 at 2.12 and 2 at 2.38 Å) [LiO₆ octahedron, uneven bonds, angles 82 to 98°]", "Li2": "6 O (4 at 2.10 and 2 at 2.64 Å) [LiO₆ octahedron, uneven bonds]", "Mn": "6 O (4 at 2.12 and 2 at 2.34 Å) [MnO₆ octahedron, uneven bonds, angles 82 to 98°]", "Hf": "6 O (2 at 2.07 and 4 at 2.10 Å) [HfO₆ octahedron]", "O1": "3 Li (2 at 2.10 and 1 at 2.38 Å), 2 Hf at 2.10 Å and 1 Mn at 2.34 Å", "O2": "1 Hf at 2.07 Å, 3 Li (2 at 2.12 and 1 at 2.64 Å) and 2 Mn at 2.12 Å"}, "shortest_distances_of_other_pairs_Å": {"Li–Mn": 2.97, "Li–Hf": 2.97, "Li–Li": 3.16, "Mn–Hf": 3.16}, "lowest_mixture_of_other_formulas": [{"formula": "Li2HfO3", "space_group": "C2/c", "share_of_atoms": 0.75, "formation_energy_eV_per_atom": -3.081, "structure_is_from": "the Materials Project"}, {"formula": "MnO", "space_group": "Fm-3m", "share_of_atoms": 0.25, "formation_energy_eV_per_atom": -1.97, "structure_is_from": "the Materials Project"}], "energy_above_that_mixture_meV_per_atom": 21}, "notes_on_the_results": {"notes": ["Through its 6 O, Li1 shares edges with 4 Li, 4 Mn and 4 Hf, and corners with 4 Li (Li–O–Li 164°) and 2 Mn. Through its 6 O, Li2 shares edges with 4 Li, 4 Mn and 4 Hf, and corners with 4 Li (Li–O–Li 179°) and 2 Hf. Through its 6 O, Mn shares edges with 8 Li and 4 Hf, and corners with 2 Li and 4 Mn (Mn–O–Mn 164°). Through its 6 O, Hf shares edges with 8 Li and 4 Mn, and corners with 2 Li and 4 Hf (Hf–O–Hf 179°).", "Occupations of the d shells' natural orbitals, out of 1 for each spin, with U = 1.7 eV on Mn: Mn, majority 1.00, 0.99 × 4 and minority 0.12, 0.08, 0.04 × 3."]}, "run_times": {"relaxation_and_ground_state": ["The learned potential PET-OMat, first guess at the structure, which DFT may not use (8 atoms): 9 s on 4 vCPUs (AMD EPYC).", "r²SCAN+U single point, 7 runs (spin-polarised): from 8 s (8 atoms, 75 k-points, light settings) to 37 s (16 atoms, 64 k-points, light settings) on 4 vCPUs (Intel Xeon), summing to 2.5 min.", "r²SCAN+U single point (16 atoms, 240 k-points, spin-polarised): 37 s on 16 vCPUs (Intel Xeon).", "r²SCAN+U relaxation (8 atoms, 128 k-points, spin-polarised, 7 steps): 30 s on 4 vCPUs (Intel Xeon).", "r²SCAN+U relaxation (16 atoms, 240 k-points, spin-polarised, 6 steps): 36 s on 16 vCPUs (Intel Xeon).", "r²SCAN+U single point with band energies, 2 runs (16 atoms, 240 k-points, spin-polarised): 17 s (bands at 77 k-points) and 20 s (bands at 15 k-points) on 16 vCPUs.", "r²SCAN+U single point with band energies (16 atoms, 48 k-points, bands at 10 k-points, spin-polarised): 27 s on 4 vCPUs (Intel Xeon).", "r²SCAN+U+SOC single point with band energies (16 atoms, 48 k-points, bands at 10 k-points): 17 s on 16 vCPUs (Intel Xeon).", "Together these used 48 vCPU-minutes."]}}